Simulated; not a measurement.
{"formula": "Y2ZnGa3", "space_group": "P3m1", "property": "Bader charges", "method": {"name": "r²SCAN, with Bader's analysis of the density", "program": "our DFT code", "known_error": "In our tests on over 100 crystals, our DFT code's and VASP's mean charges of an element differed by 0.01 e in the median, and by about 0.3 e at most, in perchlorates, where our DFT code's match a calculation with all the electrons."}, "notes": ["Sites are numbered by element in the order of the structure's list, and are given only where an element's atoms differ by 0.05 e or more.", "A Bader charge is not an oxidation state: in a salt it's usually smaller, and in an alloy it also counts how the atoms share the space.", "Our own script averages the atoms' charges, and gives any maximum of the density on a bond between two like atoms of a non-metal or metalloid to those atoms.", "Electrons between the atoms, as in an electride, count as an atom's unless the density has a maximum there."], "caution": "The crystal's structure or ground state is in some doubt; see the notes after the results.", "values": {"mean_charges_e": {"Y": 1.59, "Zn": -0.61, "Ga": -0.85}, "charges_of_unlike_sites_e": {"Ga1": -0.84, "Ga2": -0.95, "Ga3": -0.77}, "mean_basin_volumes_Å3": {"Y": 16.4, "Zn": 19.6, "Ga": 22.8}}, "structure": {"cell": {"a": 4.327, "c": 7.456}, "sites": [["Y", "1a", 0, 0, 0], ["Y", "1a", 0, 0, 0.4886], ["Zn", "1b", "1/3", "2/3", 0.2349], ["Ga", "1b", "1/3", "2/3", 0.7656], ["Ga", "1c", "2/3", "1/3", 0.2497], ["Ga", "1c", "2/3", "1/3", 0.7262]], "relaxed_in": "r²SCAN", "starting_structure": "a calculated one, made by putting other elements into a structure from the Materials Project or the Crystallography Open Database and relaxing it with the learned potential PET-OMat"}, "ground_state": {"method": "r²SCAN", "program": "our DFT code", "energy_above_hull_meV_per_atom": 35, "magnetic_order": "none"}, "repeats": [{"of": "Bader's analysis", "report": ["The program critic2 divided VASP's r²SCAN density of our DFT code's structure among the atoms by Bader's method.", "Bader charges, in e, as each element's mean: Y +1.58, Zn −0.60 and Ga −0.86.", "Where an element's atoms differ, their charges by site are: Ga1 −0.84, Ga2 −0.96 and Ga3 −0.77."]}], "notes_on_the_results": {"notes": ["The remaining notes are on the crystal's structure and ground state.", "Another structure of this formula, one from Alexandria in space group Imm2, lies 7 meV per atom below the crystal."]}, "run_times": {"this_property": ["Our DFT code, r²SCAN single point with Bader charges (6 atoms, 972 k-points): 28 s on 4 vCPUs (AMD EPYC)."]}}